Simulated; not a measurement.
{"formula": "AsO2", "space_group": "Pnma", "property": "infrared spectrum", "method": {"name": "r²SCAN+rVV10, from the harmonic vibrations at Γ and the Born charges, with the response to a field in r²SCAN", "program": "our DFT code", "known_error": "In our tests of r²SCAN on 200 measured infrared and Raman lines of 41 crystals, half of the frequencies were within 1.6% and nine in ten within 7%, soft ones worst, but no intensity was compared with a measurement."}, "notes": ["By symmetry, the optical modes are 11Ag + 7B1g + 11B2g + 7B3g, seen in Raman spectra alone; 10B1u + 6B2u + 10B3u, seen in infrared spectra alone; and 7Au, seen in neither.", "The lines are at their harmonic, transverse frequencies. Stability away from Γ wasn't calculated. Intensities are areas, averaged over directions and for a mole of the formula as it's written. A relative one has the largest as 100, and is null where symmetry forbids the line. Brackets give the direction of the field that is absorbed. Only the main shares of the kinetic energy are given. A line with no motion named may still stretch bonds.", "The remaining notes are on the crystal's structure and ground state.", "The gap in r²SCAN+rVV10 is typically 20 to 30% too narrow, by our tests."], "caution": "The crystal's structure or ground state is in some doubt; see the notes after the results.", "values": {"infrared_active_lines": 26, "strongest_line_cm-1": 736, "its_intensity_km_per_mol": 592, "total_intensity_km_per_mol": 2112, "highest_polar_longitudinal_frequency_cm-1": 967, "lines": [{"frequency_cm-1": 48, "symmetry": "B3g", "relative_intensity": null, "raman_active": true, "kinetic_energy": "As 80%, O 20%"}, {"frequency_cm-1": 67, "symmetry": "Au", "relative_intensity": null, "raman_active": false, "kinetic_energy": "As 75%, O 25%"}, {"frequency_cm-1": 67, "symmetry": "B1g", "relative_intensity": null, "raman_active": true, "kinetic_energy": "As 71%, O 29%"}, {"frequency_cm-1": 71, "symmetry": "Ag", "relative_intensity": null, "raman_active": true, "kinetic_energy": "As 80%, O 20%"}, {"frequency_cm-1": 102, "symmetry": "B2g", "relative_intensity": null, "raman_active": true, "kinetic_energy": "As 72%, O 28%"}, {"frequency_cm-1": 105, "symmetry": "B1u (∥ c)", "relative_intensity": 2, "raman_active": false, "kinetic_energy": "O 57%, As 43%"}, {"frequency_cm-1": 110, "symmetry": "B2u (∥ b)", "relative_intensity": 7, "raman_active": false, "kinetic_energy": "O 91%"}, {"frequency_cm-1": 111, "symmetry": "Ag", "relative_intensity": null, "raman_active": true, "kinetic_energy": "As 68%, O 32%"}, {"frequency_cm-1": 115, "symmetry": "B1g", "relative_intensity": null, "raman_active": true, "kinetic_energy": "O 91%"}, {"frequency_cm-1": 122, "symmetry": "Au", "relative_intensity": null, "raman_active": false, "kinetic_energy": "O 97%"}, {"frequency_cm-1": 130, "symmetry": "B3g", "relative_intensity": null, "raman_active": true, "kinetic_energy": "O 98%"}, {"frequency_cm-1": 134, "symmetry": "B3u (∥ a)", "relative_intensity": 1, "raman_active": false, "kinetic_energy": "As 62%, O 38%"}, {"frequency_cm-1": 148, "symmetry": "B1u (∥ c)", "relative_intensity": 0, "raman_active": false, "kinetic_energy": "As 77%, O 23%"}, {"frequency_cm-1": 148, "symmetry": "Ag", "relative_intensity": null, "raman_active": true, "kinetic_energy": "As 56%, O 44%"}, {"frequency_cm-1": 149, "symmetry": "B2g", "relative_intensity": null, "raman_active": true, "kinetic_energy": "As 77%, O 23%"}, {"frequency_cm-1": 159, "symmetry": "B3u (∥ a)", "relative_intensity": 0, "raman_active": false, "kinetic_energy": "As 56%, O 44%"}, {"frequency_cm-1": 179, "symmetry": "Au", "relative_intensity": null, "raman_active": false, "kinetic_energy": "O 72%, As 28%"}, {"frequency_cm-1": 182, "symmetry": "B2g", "relative_intensity": null, "raman_active": true, "kinetic_energy": "As 50%, O 50%"}, {"frequency_cm-1": 194, "symmetry": "B3u (∥ a)", "relative_intensity": 0, "raman_active": false, "kinetic_energy": "As 64%, O 36%"}, {"frequency_cm-1": 201, "symmetry": "B2g", "relative_intensity": null, "raman_active": true, "kinetic_energy": "As 60%, O 40%"}, {"frequency_cm-1": 204, "symmetry": "B3g", "relative_intensity": null, "raman_active": true, "kinetic_energy": "O 71%, As 29%"}, {"frequency_cm-1": 208, "symmetry": "B1g", "relative_intensity": null, "raman_active": true, "kinetic_energy": "As 54%, O 46%"}, {"frequency_cm-1": 213, "symmetry": "B2u (∥ b)", "relative_intensity": 12, "raman_active": false, "kinetic_energy": "O 64%, As 36%"}, {"frequency_cm-1": 218, "symmetry": "B1u (∥ c)", "relative_intensity": 11, "raman_active": false, "kinetic_energy": "As 74%, O 26%"}, {"frequency_cm-1": 223, "symmetry": "B2u (∥ b)", "relative_intensity": 9, "raman_active": false, "kinetic_energy": "O 89%"}, {"frequency_cm-1": 236, "symmetry": "Ag", "relative_intensity": null, "raman_active": true, "kinetic_energy": "As 73%, O 27%"}, {"frequency_cm-1": 244, "symmetry": "B3g", "relative_intensity": null, "raman_active": true, "kinetic_energy": "O 72%, As 28%"}, {"frequency_cm-1": 266, "symmetry": "Au", "relative_intensity": null, "raman_active": false, "kinetic_energy": "O 69%, As 31%"}, {"frequency_cm-1": 269, "symmetry": "B1g", "relative_intensity": null, "raman_active": true, "kinetic_energy": "O 91%"}, {"frequency_cm-1": 271, "symmetry": "B1u (∥ c)", "relative_intensity": 6, "raman_active": false, "kinetic_energy": "O 61%, As 39%"}, {"frequency_cm-1": 280, "symmetry": "Ag", "relative_intensity": null, "raman_active": true, "kinetic_energy": "O 81%, As 19%"}, {"frequency_cm-1": 298, "symmetry": "Au", "relative_intensity": null, "raman_active": false, "kinetic_energy": "O 80%, As 20%"}, {"frequency_cm-1": 303, "symmetry": "B3u (∥ a)", "relative_intensity": 4, "raman_active": false, "kinetic_energy": "As 51%, O 49%"}, {"frequency_cm-1": 306, "symmetry": "B2g", "relative_intensity": null, "raman_active": true, "kinetic_energy": "O 71%, As 29%"}, {"frequency_cm-1": 314, "symmetry": "B2u (∥ b)", "relative_intensity": 18, "raman_active": false, "kinetic_energy": "O 68%, As 32%"}, {"frequency_cm-1": 332, "symmetry": "B3u (∥ a)", "relative_intensity": 7, "raman_active": false, "kinetic_energy": "O 82%, As 18%"}, {"frequency_cm-1": 333, "symmetry": "Ag", "relative_intensity": null, "raman_active": true, "kinetic_energy": "O 75%, As 25%"}, {"frequency_cm-1": 340, "symmetry": "B1u (∥ c)", "relative_intensity": 0, "raman_active": false, "kinetic_energy": "O 89%"}, {"frequency_cm-1": 341, "symmetry": "B1g", "relative_intensity": null, "raman_active": true, "kinetic_energy": "O 83%, As 17%"}, {"frequency_cm-1": 354, "symmetry": "B2g", "relative_intensity": null, "raman_active": true, "kinetic_energy": "O 72%, As 28%"}, {"frequency_cm-1": 358, "symmetry": "B3g", "relative_intensity": null, "raman_active": true, "kinetic_energy": "O 81%, As 19%"}, {"frequency_cm-1": 492, "symmetry": "B3u (∥ a)", "relative_intensity": 4, "raman_active": false, "kinetic_energy": "O 81%, As 19%"}, {"frequency_cm-1": 492, "symmetry": "B2g", "relative_intensity": null, "raman_active": true, "kinetic_energy": "O 79%, As 21%", "motion": "stretches As–O"}, {"frequency_cm-1": 501, "symmetry": "Au", "relative_intensity": null, "raman_active": false, "kinetic_energy": "O 70%, As 30%", "motion": "stretches As–O"}, {"frequency_cm-1": 508, "symmetry": "B2u (∥ b)", "relative_intensity": 13, "raman_active": false, "kinetic_energy": "O 72%, As 28%", "motion": "stretches As–O"}, {"frequency_cm-1": 513, "symmetry": "B3g", "relative_intensity": null, "raman_active": true, "kinetic_energy": "O 73%, As 27%", "motion": "stretches As–O"}, {"frequency_cm-1": 513, "symmetry": "Ag", "relative_intensity": null, "raman_active": true, "kinetic_energy": "O 79%, As 21%", "motion": "stretches As–O"}, {"frequency_cm-1": 521, "symmetry": "B1u (∥ c)", "relative_intensity": 21, "raman_active": false, "kinetic_energy": "O 76%, As 24%", "motion": "stretches As–O"}, {"frequency_cm-1": 526, "symmetry": "B1g", "relative_intensity": null, "raman_active": true, "kinetic_energy": "O 72%, As 28%", "motion": "stretches As–O"}, {"frequency_cm-1": 578, "symmetry": "Ag", "relative_intensity": null, "raman_active": true, "kinetic_energy": "O 75%, As 25%", "motion": "stretches As–O"}, {"frequency_cm-1": 595, "symmetry": "B1u (∥ c)", "relative_intensity": 2, "raman_active": false, "kinetic_energy": "O 74%, As 26%", "motion": "stretches As–O"}, {"frequency_cm-1": 605, "symmetry": "B3u (∥ a)", "relative_intensity": 13, "raman_active": false, "kinetic_energy": "O 73%, As 27%", "motion": "stretches As–O"}, {"frequency_cm-1": 638, "symmetry": "B2g", "relative_intensity": null, "raman_active": true, "kinetic_energy": "O 74%, As 26%", "motion": "stretches As–O"}, {"frequency_cm-1": 734, "symmetry": "B1u (∥ c)", "relative_intensity": 65, "raman_active": false, "kinetic_energy": "O 88%", "motion": "stretches As–O"}, {"frequency_cm-1": 736, "symmetry": "B2u (∥ b)", "relative_intensity": 100, "raman_active": false, "kinetic_energy": "O 87%", "motion": "stretches As–O"}, {"frequency_cm-1": 736, "symmetry": "Ag", "relative_intensity": null, "raman_active": true, "kinetic_energy": "O 89%", "motion": "stretches As–O"}, {"frequency_cm-1": 738, "symmetry": "B3g", "relative_intensity": null, "raman_active": true, "kinetic_energy": "O 85%", "motion": "stretches As–O"}, {"frequency_cm-1": 739, "symmetry": "Au", "relative_intensity": null, "raman_active": false, "kinetic_energy": "O 87%", "motion": "stretches As–O"}, {"frequency_cm-1": 741, "symmetry": "B1g", "relative_intensity": null, "raman_active": true, "kinetic_energy": "O 87%", "motion": "stretches As–O"}, {"frequency_cm-1": 810, "symmetry": "B3u (∥ a)", "relative_intensity": 36, "raman_active": false, "kinetic_energy": "O 92%", "motion": "stretches As–O"}, {"frequency_cm-1": 824, "symmetry": "B2g", "relative_intensity": null, "raman_active": true, "kinetic_energy": "O 91%", "motion": "stretches As–O"}, {"frequency_cm-1": 895, "symmetry": "Ag", "relative_intensity": null, "raman_active": true, "kinetic_energy": "O 97%", "motion": "stretches As–O"}, {"frequency_cm-1": 898, "symmetry": "B3u (∥ a)", "relative_intensity": 6, "raman_active": false, "kinetic_energy": "O 91%", "motion": "stretches As–O"}, {"frequency_cm-1": 900, "symmetry": "B2g", "relative_intensity": null, "raman_active": true, "kinetic_energy": "O 93%", "motion": "stretches As–O"}, {"frequency_cm-1": 902, "symmetry": "B1u (∥ c)", "relative_intensity": 0, "raman_active": false, "kinetic_energy": "O 98%", "motion": "stretches As–O"}, {"frequency_cm-1": 920, "symmetry": "Ag", "relative_intensity": null, "raman_active": true, "kinetic_energy": "O 81%, As 19%", "motion": "stretches As–O"}, {"frequency_cm-1": 925, "symmetry": "B3u (∥ a)", "relative_intensity": 15, "raman_active": false, "kinetic_energy": "O 84%, As 16%", "motion": "stretches As–O"}, {"frequency_cm-1": 927, "symmetry": "B2g", "relative_intensity": null, "raman_active": true, "kinetic_energy": "O 79%, As 21%", "motion": "stretches As–O"}, {"frequency_cm-1": 959, "symmetry": "B1u (∥ c)", "relative_intensity": 4, "raman_active": false, "kinetic_energy": "O 78%, As 22%", "motion": "stretches As–O"}]}, "structure": {"cell": {"a": 8.458, "b": 5.242, "c": 7.251}, "sites": [["As", "4c", 0.0722, 0.25, 0.1731], ["As", "4c", 0.2665, 0.25, 0.8044], ["O", "4c", 0.2495, 0.25, 0.0555], ["O", "4c", 0.4069, 0.25, 0.4434], ["O", "8d", 0.0846, 0.5045, 0.321]], "relaxed_in": "r²SCAN+rVV10", "starting_structure": "a measured one from the Crystallography Open Database"}, "ground_state": {"method": "r²SCAN+rVV10", "program": "our DFT code", "energy_above_hull_meV_per_atom": 0, "magnetic_order": "none"}, "notes_on_the_results": {"notes": ["The Born charges, as means over directions and each element's atoms, are 3.56 for As and −1.78 for O.", "The remaining notes are on the crystal's structure and ground state.", "Only estimates put some other structures of this formula higher, so one may still be lower. They rest partly on a stored DFT result in ABINIT's r²SCAN, shifted by a fit to the scale of our DFT code's r²SCAN+rVV10, and partly on structures that a learned potential relaxed, and DFT didn't."]}, "run_times": {"this_property": ["Our DFT code, r²SCAN+rVV10 finite-difference Γ-point phonons with their ground state (24 atoms, 36 k-points): 98 s on 16 vCPUs (AMD EPYC).", "Our DFT code, r²SCAN DFPT permittivity and Born charges with their ground state (24 atoms, 36 k-points, further k-points of its own for the field's response): 20 s on 16 vCPUs (AMD EPYC).", "Together these used 31 vCPU-minutes."]}}